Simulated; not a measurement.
{"formula": "Rb2LiAlP2", "space_group": "Ibam", "property": "refractive index and optical absorption", "method": {"name": "r²SCAN+rVV10 by independent particles, moved to HSE06's gap, without excitons, local fields, phonons or spin–orbit coupling", "program": "dft", "known_error": "In our tests on 54 crystals with direct gaps over 1.2 eV, it missed the refractive index measured below the gap by 3% on average, while Abbe numbers were about a quarter too high, and absorption near the edge was often only half the measured."}, "notes": ["The onsets share the error of HSE06's gap. In our tests on 150 semiconductors to which it gave 1 to 4 eV, HSE06 missed the measured gap by 0.3 eV on average, and was up to about 1 eV too narrow in ionic ones.", "Coordinates of k are in the reciprocal axes of the conventional cell.", "The remaining notes are on the crystal's structure and ground state.", "The gap in r²SCAN+rVV10 is typically 20 to 30% too narrow, by our tests."], "structure": {"cell": {"a": 6.224, "b": 15.324, "c": 6.141}, "sites": [["Rb", "8j", 0.2244, 0.1756, 0], ["Li", "4a", 0, 0, 0.25], ["Al", "4b", 0.5, 0, 0.25], ["P", "8j", 0.2193, 0.4161, 0]], "relaxed_in": "r²SCAN+rVV10", "starting_structure": "a calculated one, made by putting other elements into a structure from the Materials Project or the Crystallography Open Database and relaxing it with the learned potential PET-OMat"}, "values": {"refractive_index_at_long_wavelengths": 2.42, "electronic_permittivity": 5.86, "refractive_index_at_589_nm": 2.64, "refractive_index_at_589_nm_by_polarisation": {"along a": 2.62, "along b": 2.59, "along c": 2.7}, "birefringence_at_long_wavelengths": 0.089, "birefringence_at_589_nm": 0.119, "abbe_number": 7.8, "onset_of_direct_absorption_at_1_per_μm_eV": 2.92, "onset_above_band_gap_eV": 0.3, "onset_of_direct_absorption_at_10_per_μm_eV": 3.14, "direct_absorption_at_589_nm_per_μm": 0, "efficiency_of_an_ideal_solar_cell_0.5_μm_thick_by_direct_absorption_percent": 5.0}, "ground_state": {"method": "r²SCAN+rVV10", "program": "dft", "energy_above_hull_meV_per_atom": 0, "magnetic_order": "none"}, "notes_on_the_results": {"notes": ["Every transition is moved up by 0.33 eV, which makes the least direct gap 2.86 eV, as in HSE06. The band gap in HSE06 is 2.62 eV, and without phonons nothing is absorbed between the two.", "The transition across r²SCAN+rVV10's least direct gap, at a point near k = (0, 0, 0.58), is weak: its Kane energy 2|p|²/m is 0.01 eV, as a mean over polarisations (0.03 along a, 0.00 along b and 0.00 along c). The first transition at that point whose mean Kane energy is 1 eV or more lies 0.94 eV higher.", "The polarisations' onsets lie close together: their spread, from where one reaches 1 per μm to where all do, is 0.07 eV.", "Up to 10 eV, the mean ε₂, smoothed by 0.1 eV, has a peak of 11 at 5.3 eV.", "Sunlight (AM1.5G) offers 4.8 mA/cm² above the band gap of 2.62 eV, of which a film 500 nm thick on a mirror, with no reflection at its front, absorbs 2.3 by direct transitions. With only the radiative loss of a perfect absorber with that gap, a film's efficiency would be 5.0%."]}, "run_times": {"this_property": ["HSE06 single point with band energies (12 atoms, 32 k-points, bands at 10 k-points): 13 s on 16 vCPUs (Intel Xeon).", "r²SCAN+rVV10 single point with independent-particle optics (12 atoms, 64 k-points, 88 bands, k·p interpolation between the k-points): 50 s on 4 vCPUs (AMD EPYC).", "r²SCAN+rVV10 single point with independent-particle optics (12 atoms, 64 k-points, 1 k-point for the optics, 25 empty bands): 30 s on 4 vCPUs (Intel Xeon).", "Together these used 8.8 vCPU-minutes."]}}